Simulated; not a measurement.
{"formula": "SnTe", "space_group": "Fm-3m", "property": "the optical frequencies, with the atoms that move in each", "method": {"name": "lattice dynamics at Γ, starting from the crystal as relaxed in r²SCANh", "program": "our DFT code", "run_in": "r²SCANh", "as_run": ["Our DFT code calculated the vibrations at Γ by perturbation theory in r²SCANh, for the relaxed crystal."], "by_quantity": ["highest phonon at Γ without LO–TO splitting: r²SCANh; negative for an imaginary frequency, so the structure is unstable in this method"], "in_general": "The harmonic frequencies at the zone centre of the primitive cell are calculated in the ground state's own method and magnetic order, for a metal or an insulator. They leave out the longitudinal shift, anharmonicity and the rest of the zone, so they can't show that a crystal is stable. Against 15 or more crystals' measurements, r²SCAN's and HSE06's highest frequency was typically 2 or 3% off, more if soft. Our DFT code gives the force constants, or VASP the forces on displaced atoms, from which our own scripts take them. The scripts impose the crystal's symmetry and the acoustic sum rule, and find the modes."}, "notes": ["Our DFT code calculated the vibrations at Γ by perturbation theory in r²SCANh, for the relaxed crystal."], "caution": "Some of these results are doubtful; see the notes after them.", "structure": {"cell": {"a": 6.37}, "sites": [["Sn", "4a", 0, 0, 0], ["Te", "4b", 0.5, 0.5, 0.5]], "relaxed_in": "r²SCANh", "starting_structure": "a measured one from the Crystallography Open Database"}, "values": {"lowest_optical_vibration_at_Γ_in_cm⁻¹": -66, "highest_vibration_at_Γ_without_the_longitudinal_shift_in_cm⁻¹": -66}, "notes_on_the_results": {"notes": ["Optical vibrations at Γ in cm⁻¹: 66i (×3). Its kinetic energy is 52% Sn and 48% Te. In a polar crystal these are the transverse frequencies.", "An imaginary frequency means that in r²SCANh the crystal would distort along that vibration. Moving the atoms along the vibration at 66i cm⁻¹ would lower the space group to I4mm, R3m or Imm2, or further, depending on how its components are combined.", "With an imaginary vibration, no element's frequency in step with its copies is given, nor the root mean square of all."], "on_the_method": {"caveats": ["An imaginary frequency means that in r²SCANh the crystal would distort along that vibration."]}}, "run_times": {"this_calculation": ["Our DFT code, r²SCANh DFPT Γ-point phonons with their ground state (2 atoms, 8×8×8 k-mesh): 2.1 min on 32 vCPUs (Intel Xeon)."]}}